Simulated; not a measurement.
{"formula": "MoRh4", "space_group": "I4/m", "property": "relaxed structure and formation energy", "method": {"name": "r²SCAN", "program": "dft", "known_error": "On alloys and other crystals with few anions or none in our tests, it missed measured formation enthalpies by 0.05 eV per atom and volumes by 1.5% on average. Its competing phases and elements may have used any of our builds. Put on one zero, their energies agreed within 0.13 meV per atom in nine of ten, but about one magnetic run in fifty ended in another state."}, "notes": ["A learned potential took the relaxation's first steps, and DFT finished it. No distortion of lower symmetry was looked for, except any that an order of spins or orbitals brings, so the crystal may be unstable against one.", "The hull is built from a list of measured and predicted phases of these elements, in the same method. Most of those were relaxed by a learned potential and then loosely by DFT, which in a few left the potential's cell as it was.", "In our tests the cohesive energies of 22 transition metals missed by 0.4 eV per atom on average, and a compound carries its elements' errors in proportion.", "The states at the Fermi level are averaged over about 0.1 eV.", "The formation energy is relative to bcc Mo and fcc Rh.", "Our list of phases has no other structure of this formula, so none was compared."], "values": {"formation_energy_eV_per_atom": -0.141, "energy_above_hull_meV_per_atom": 76, "cohesive_energy_eV_per_atom": 5.62, "band_gap_eV": 0.0, "states_at_fermi_level_per_eV_per_atom": 1.12, "unenhanced_sommerfeld_coefficient_mJ_per_K2_per_mol_of_atoms": 2.63, "density_g_per_cm3": 12.03, "volume_Å3_per_atom": 14.02, "magnetic_order": "none", "dimensions_of_bonding": 3, "is_polar": false, "nearest_neighbours_Å": {"Rh–Rh": 2.67, "Mo–Rh": 2.69}, "neighbours": {"Mo": "12 Rh (4 at 2.69 and 8 at 2.70 Å) [cuboctahedron]", "Rh": "9 Rh at 2.67 to 2.75 Å and 3 Mo (1 at 2.69 and 2 at 2.70 Å) [cuboctahedron]"}, "shortest_distances_of_other_pairs_Å": {"Mo–Mo": 3.84}, "lowest_mixture_of_other_formulas": [{"formula": "MoRh3", "space_group": "P6_3/mmc", "share_of_atoms": 0.64, "formation_energy_eV_per_atom": -0.262, "structure_is_from": "the Materials Project"}, {"formula": "MoRh8", "space_group": "I4/mmm", "share_of_atoms": 0.36, "formation_energy_eV_per_atom": -0.137, "structure_is_from": "OQMD"}], "energy_above_that_mixture_meV_per_atom": 76}, "structure": {"cell": {"a": 6.045, "c": 3.836}, "sites": [["Mo", "2a", 0, 0, 0], ["Rh", "8h", 0.2024, 0.3962, 0]], "relaxed_in": "r²SCAN", "before_relaxation": {"source": "a calculated one from the Alexandria database", "space_group": "I4/m", "cell": {"a": 6.103, "c": 3.874}, "sites": [["Mo", "2a", 0, 0, 0], ["Rh", "8h", 0.2027, 0.3967, 0]]}}, "notes_on_the_results": {"notes": ["No lower state came from starting with parallel or opposed spins."]}, "run_times": {"relaxation_and_ground_state": ["The learned potential PET-MAD, first guess at the structure, which DFT may not use (5 atoms): 15 s on 4 vCPUs (AMD EPYC).", "r²SCAN single point, 15 runs: from 4 s (5 atoms, 500 k-points, light settings) to 19 s (10 atoms, 250 k-points, spin-polarised, light settings) on 4 vCPUs, summing to 2.8 min.", "r²SCAN single point (10 atoms, 250 k-points, spin-polarised, light settings): 8 s on 16 vCPUs (AMD EPYC).", "r²SCAN relaxation (5 atoms, 648 k-points, 5 steps): 9 s on 4 vCPUs (AMD EPYC).", "r²SCAN single point with band energies (5 atoms, 640 k-points, bands at 411 k-points): 23 s on 4 vCPUs (AMD EPYC).", "Together these used 16 vCPU-minutes."]}}